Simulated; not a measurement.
{"formula": "CdCoTeO6", "space_group": "P-31c", "property": "refractive index and optical absorption", "method": {"name": "r²SCAN+U by independent particles, moved to HSE06's gap, without excitons, local fields, phonons or spin–orbit coupling", "program": "dft", "known_error": "We have no test on magnets, and in our tests on 54 other crystals with direct gaps over 1.2 eV, it missed the refractive index measured below the gap by 3% on average."}, "notes": ["In a magnet one shift for all transitions is crude, and those within an ion's own shell, which colour many such crystals, are missing. If p, d or f levels of Te form a band edge, spin–orbit coupling mixes them, which can brighten a weak or forbidden transition, though not one that parity forbids, and can shrink the spread between polarisations.", "The onsets share the error of HSE06's gap. In our tests on 44 magnetic insulators of 3d metals, HSE06 missed the measured gap, mostly an edge of absorption, by 0.7 eV on average, and was usually too wide.", "The remaining notes are on the crystal's structure and ground state.", "In our tests on oxides, the gap in r²SCAN with a U missed measured ones by 0.5 eV on average, and was about as often too wide as too narrow.", "r²SCAN+U can choose the wrong magnetic order, or give one to a crystal that really has none."], "caution": "Some of these results are doubtful; see the notes after them.", "values": {"refractive_index_at_long_wavelengths": 2.29, "electronic_permittivity": 5.25, "refractive_index_at_589_nm": 2.47, "refractive_index_at_589_nm_by_polarisation": {"across c": 2.57, "along c": 2.26}, "birefringence_at_long_wavelengths": 0.236, "birefringence_at_589_nm": 0.315, "abbe_number": 7.6, "onset_of_direct_absorption_at_1_per_μm_eV": 2.8, "onset_above_band_gap_eV": 0.08, "onset_of_direct_absorption_at_10_per_μm_eV": 3.11, "direct_absorption_at_589_nm_per_μm": 0, "efficiency_of_an_ideal_solar_cell_0.5_μm_thick_by_direct_absorption_percent": 7.1}, "structure": {"cell": {"a": 5.011, "c": 9.707}, "sites": [["Cd", "2b", 0, 0, 0], ["Co", "2c", "1/3", "2/3", 0.25], ["Te", "2d", "2/3", "1/3", 0.25], ["O", "12i", 0.008, 0.37, 0.143]], "relaxed_in": "r²SCAN+U (U = 2.3 eV on Co)", "starting_structure": "a calculated one from the Alexandria database"}, "ground_state": {"method": "r²SCAN+U", "program": "dft", "energy_above_hull_meV_per_atom": 15, "magnetic_order": "antiferromagnetic"}, "notes_on_the_results": {"notes": ["Those differ slightly, which adds to the error of any difference between the runs, and can by itself fail a check.", "Every transition is moved up by 1.13 eV, which makes the least direct gap 2.75 eV, as in HSE06. The band gap in HSE06 is 2.72 eV, and without phonons nothing is absorbed between the two. The spectrum's run in the DFT code moved the transitions up by 0.88 eV, and our own script moved them from there to HSE06's direct gap, keeping their dipoles and finding the change in ε₁ by the Kramers–Kronig relation.", "The transition across r²SCAN+U's least direct gap is weak: its Kane energy 2|p|²/m is 0.04 eV, as a mean over polarisations (0.02 across c and 0.07 along c). That is summed over the 2 transitions within about 0.03 eV of the lowest. The first transition at that point whose mean Kane energy is 1 eV or more lies 2.07 eV higher.", "Some polarisation reaches 1 per μm at 2.76 eV, and at 2.88 eV all of them do, a spread of 0.12 eV. By axis, it is first reached at 2.81 eV across c and 2.78 eV along c.", "Up to 10 eV, the mean ε₂, smoothed by 0.1 eV, has peaks of 5.2 at 3.7 eV, 4.9 at 6.1 eV and 1.9 at 8.6 eV.", "The mean indices, the absorption, its onsets and the efficiency are from n and k averaged over the three principal polarisations, whose permittivities are the eigenvalues of the complex tensor. The electronic permittivity is the mean of those eigenvalues in the static limit, and so needn't be the mean index squared.", "Sunlight (AM1.5G) offers 3.8 mA/cm² above the band gap of 2.72 eV, of which a film 500 nm thick on a mirror, with no reflection at its front, absorbs 3.2. With only the radiative loss of a perfect absorber with that gap, a film's efficiency would be 7.1%.", "The order of its spins splits polarisations that the given structure makes alike, so the spread of the onsets is unsure, and the birefringence may owe something to that order."]}, "run_times": {"this_property": ["HSE06 single point with band energies (36 atoms, 16 k-points, bands at 5 k-points, spin-polarised): 3.1 min on 16 vCPUs (Intel Xeon).", "PBEsol+U single point (36 atoms, 12 k-points, spin-polarised): 21 s on 4 vCPUs (Intel Xeon).", "PBEsol+U single point (36 atoms, 12 k-points, spin-polarised): 12 s on 16 vCPUs (Intel Xeon).", "PBEsol+U search for the lowest filling of the orbitals (36 atoms, 12 k-points, spin-polarised, light settings): 7.0 min on 4 vCPUs (Intel Xeon).", "HSE06 single point with band energies (36 atoms, 16 k-points, bands at 5 k-points, spin-polarised): 27 min on 16 vCPUs (Intel Xeon).", "r²SCAN+U single point with independent-particle optics (36 atoms, 128 k-points, 294 bands, k·p interpolation between the k-points, spin-polarised): 3.9 min on 16 vCPUs (Intel Xeon).", "r²SCAN+U single point with independent-particle optics (36 atoms, 128 k-points, 1 k-point for the optics, 69 empty bands, spin-polarised): 1.7 min on 16 vCPUs (Intel Xeon).", "Together these used 10 vCPU-hours.", "Of these, the runs added for a hybrid functional (methods run: HSE06, PBEsol+U) used 8.6 vCPU-hours.", "Of these, the runs added for an absorption spectrum (methods run: r²SCAN+U) used 90 vCPU-minutes.", "A calculation may also rest on runs that weren't added for it."]}}